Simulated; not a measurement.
{"formula": "RuSbTe", "space_group": "P2_1/c", "property": "band gap under pressure", "method": {"name": "r²SCAN, from cells of slightly less and more volume with the shape and atoms relaxed, at 0 K", "program": "dft", "known_error": "In our tests of r²SCAN on nine mostly stiff crystals without moments, the gap's dE/d ln V was on average 1.0 eV from the measured one and its dE/dP 7 meV per GPa, though a soft crystal's error per GPa can be many times that."}, "notes": ["The slopes leave out spin–orbit coupling, which can change them."], "caution": "Some of these results are doubtful; see the notes after them.", "values": {"gap_slope_with_pressure_meV_per_GPa": 9.9, "gap_slope_with_log_volume_eV": -1.16, "least_direct_gap_slope_with_log_volume_eV": -0.86, "hydrostatic_bulk_modulus_GPa": 118}, "structure": {"cell": {"a": 6.648, "b": 6.565, "c": 6.712, "beta": 113.97}, "sites": [["Ru", "4e", 0.2233, 0.0003, 0.2062], ["Sb", "4e", 0.3591, 0.1396, 0.618], ["Te", "4e", 0.1538, 0.635, 0.3201]], "relaxed_in": "r²SCAN", "starting_structure": "a calculated one from the Materials Project"}, "ground_state": {"method": "r²SCAN", "program": "dft", "energy_above_hull_meV_per_atom": 18, "band_gap_eV": 0.69, "band_gap_with_spin_orbit_eV": 0.69, "magnetic_order": "none"}, "notes_on_the_results": {"notes": ["With 2% less and more volume (steps of 0.02 in ln V), and the shape and atoms relaxed, the pressure changes by +2.47 and −2.24 GPa, which is a bulk modulus of 118 GPa. Each 1% of volume changes a by 0.34%, b by 0.29% and c by 0.32%, and the angles too.", "The r²SCAN gap changes by +24 meV when squeezed and by −22 meV when stretched, so dE/d ln V is −1.16 eV and dE/dP is 9.9 meV per GPa.", "The least direct gap changes by +18 meV when squeezed and by −17 meV when stretched, so its dE/d ln V is −0.86 eV and its dE/dP is 7.3 meV per GPa.", "A slope of under 1 eV in the volume is within the method's error, so even its sign is unsure.", "The remaining notes are on the crystal's structure and ground state.", "The crystal lies 18 meV per atom above another structure of this formula, one from our own calculations in space group P2_1/c too but with its atoms arranged differently.", "Without spin–orbit coupling, a narrow gap in r²SCAN of a compound of Sb, Te, Hg or Tl can be too wide as well as too narrow."]}, "run_times": {"this_property": ["r²SCAN relaxation in a fixed cell, 7 runs (12 atoms, 150 k-points): from 10 s (1 step) to 26 s (5 steps) on 16 vCPUs (AMD EPYC), summing to 2.0 min.", "r²SCAN single point with band energies, 3 runs (12 atoms, 96 k-points, bands at 61 k-points): 9 to 11 s each on 16 vCPUs (AMD EPYC), summing to 31 s.", "Together these used 40 vCPU-minutes."]}}